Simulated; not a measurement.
{"material": "amorphous SiO₂/largely crystalline HfO₂ with an oxide layer of Te", "family": "dipole layers between amorphous silica and largely crystalline hafnia", "design": {"dopant": "Te", "codopant": null, "share": 50}, "added_cations_1e14_per_cm2": {"Te": 7.26}, "method": "Learned potentials made this structure. NEP89 quenched the two films, and PET-MAD relaxed them, and then, with every mass set to 25 u, melted the middle of the stack at 5000 K, held it at 3200 K for 4.5 ps, cooled it to 1400 K in 9 ps and then to 100 K, and relaxed it. r²SCAN at 500 eV (PAW, Γ point, dipole correction) then relaxed it for up to 12 steps, towards 0.12 eV/Å. Atoms tagged 0 stayed where the potentials put them, and those tagged 2 moved as one body. The undoped stacks' and crystalline oxides' values were calculated beforehand in the DFT code, with the same PAW files. A threshold shift is the vacuum step of a blank, which is the same stack with a layer of HfO₂, less this stack's.", "check_against_measurements": "This method missed its check: for six elements, differences between mean shifts were 0.32 V off, where 0.25 was allowed and predicting no change gives 0.44. That supports a large change's direction, and not its size. The other quantities are unchecked. No measured shift was compared for Te.", "limits": "There is no silicon channel, gate metal or fixed charge, and the layer was put at the interface by hand. The potentials have no explicit long-range electrostatics. PET-MAD's energies favour large dipoles more than r²SCAN's do, so it probably exaggerates differences between layers. The slab's free faces can set its gap. The melt's height is fixed by an assumed volume for each oxide, which the added thickness mostly repeats.", "note": "This is one small glass. Its step scatters from glass to glass by 0.6 to 1.2 V, depending on the layer, so only the mean of many is a prediction. A state's shares are as the DFT code divides it among the atoms, and another division would give other shares.", "zero_of_the_shifts": "The blank only adds HfO₂ to HfO₂, which should shift nothing, yet its vacuum step lies 0.26 ± 0.05 V from that of the stack with no layer, for an unknown cause. So the zero of these shifts is unsure by about that much, and those from the blank were mostly more negative than the measured ones.", "threshold_shift_of_all_cells_V": {"mean": -0.907, "standard_error": 0.072, "cells": 128, "mean_from_the_stack_with_no_layer": -0.642}, "r2SCAN": {"vacuum_step_hafnia_less_silica_eV": -1.59, "slab_gap_eV": 3.484, "highest_filled_state_shares": {"O": 0.75, "Si": 0.0, "Hf": 0.04, "Te": 0.21}, "lowest_empty_state_shares": {"O": 0.43, "Si": 0.0, "Hf": 0.11, "Te": 0.45}, "threshold_shift_V": 0.419, "largest_force_left_eV_per_angstrom": 0.664, "dopants": {"Te": {"effective_coordination_number": 3.63, "oxygen_bond_angstrom": 1.957, "share_of_its_oxygens_on_Si": 0.04, "share_of_its_oxygens_on_Hf": 0.85}}, "Si_O_Si_bridges": 48, "oxygens_on_one_Si": 1, "O_O_bonds": 0}, "structure_from_the_learned_potentials": {"cell_angstrom": [10.5, 10.5, 30.0], "elements": "O O O O O Si Si O O O O O O O Si O O Si O O O Si Si Si Si O O Si O O O Si O Si O O O O O O O Si O O O Si O Si O O Si Si O O Si O Si O O Si Si O O O Si O Si O O Si O Si Hf Hf Hf Hf Hf O O O O Hf O O Hf O Hf Hf Hf O O O O Hf O Hf O O O O O O O O O O O O O O O Hf Hf O Hf O Hf O O O Hf O Hf O O O O Hf O Hf O Hf Hf Hf O O O O O O O O O Hf Te O Te O O O O Te O O O O Te O O Te O Te O O O O Te Te", "tags": "111011110011111000011110100010110000011011011000010000010010110001100001212121212122212122111222111222212211211212212212111122111111212212212211111111111111111111111111", "positions_angstrom": [[2.825, 8.679, 12.633], [2.363, 7.542, 10.357], [2.151, 4.555, 10.007], [6.349, 4.383, 5.74], [7.068, 8.948, 9.332], [3.069, 7.263, 11.825], [1.802, 4.515, 11.588], [4.657, 7.178, 11.476], [3.03, 7.819, 6.092], [0.044, 4.913, 8.471], [10.312, 0.302, 9.922], [7.996, 3.567, 12.073], [8.573, 9.866, 11.638], [6.066, 5.085, 11.488], [2.374, 10.099, 11.973], [4.617, 9.996, 6.261], [5.6, 1.878, 5.746], [1.66, 4.864, 8.527], [2.139, 3.711, 7.495], [2.215, 5.93, 12.24], [7.345, 7.496, 11.454], [6.487, 3.537, 11.46], [2.462, 8.817, 9.382], [7.954, 4.515, 6.004], [6.054, 6.585, 10.933], [3.749, 8.804, 8.441], [10.024, 2.492, 7.426], [2.183, 3.877, 5.874], [6.489, 2.921, 9.947], [4.959, 3.397, 7.82], [0.776, 10.213, 12.311], [9.457, 3.205, 11.457], [3.728, 3.622, 5.444], [8.817, 10.15, 6.14], [9.662, 0.844, 5.409], [1.021, 2.878, 5.278], [1.15, 9.013, 8.439], [5.349, 2.67, 12.264], [6.244, 6.525, 9.31], [2.187, 6.271, 7.932], [0.208, 4.191, 11.83], [3.873, 2.218, 11.699], [5.723, 0.973, 8.219], [9.5, 8.346, 9.828], [2.575, 10.095, 10.367], [6.803, 7.678, 8.291], [1.872, 5.429, 5.465], [10.202, 9.527, 8.923], [5.679, 7.827, 7.122], [3.325, 0.851, 12.419], [5.149, 3.364, 6.192], [10.038, 2.383, 5.798], [9.385, 9.998, 7.642], [8.171, 4.303, 7.62], [5.798, 0.552, 6.637], [4.053, 2.105, 10.07], [9.48, 3.697, 8.368], [8.848, 3.365, 5.258], [9.758, 1.741, 12.048], [4.233, 8.568, 6.927], [8.091, 8.678, 10.602], [9.261, 3.153, 9.856], [7.244, 10.468, 6.257], [8.555, 5.945, 5.488], [9.135, 7.288, 6.207], [2.751, 3.318, 12.143], [5.288, 2.334, 9.012], [8.223, 7.359, 7.566], [0.26, 7.228, 6.385], [1.817, 6.752, 6.42], [8.934, 8.699, 5.406], [9.97, 0.252, 11.506], [0.996, 1.363, 24.306], [5.509, 5.244, 20.619], [3.59, 3.113, 23.221], [7.997, 10.124, 19.419], [8.839, 6.613, 23.197], [6.308, 3.278, 20.482], [2.474, 4.862, 22.925], [3.678, 6.566, 14.206], [7.719, 4.864, 22.913], [4.966, 4.55, 17.268], [4.961, 3.117, 24.694], [7.403, 10.108, 24.731], [6.255, 1.362, 24.317], [9.797, 5.275, 15.053], [3.591, 6.615, 23.218], [0.481, 5.001, 16.776], [8.837, 10.113, 23.196], [2.148, 3.111, 24.742], [9.478, 1.04, 18.905], [1.105, 3.359, 20.784], [4.048, 4.885, 19.218], [6.256, 4.863, 24.314], [10.206, 3.113, 24.672], [1.0, 4.861, 24.308], [3.853, 10.203, 21.111], [6.476, 10.084, 20.874], [3.793, 2.859, 20.985], [5.0, 1.369, 22.735], [5.001, 8.363, 22.734], [7.404, 6.613, 24.728], [2.146, 6.614, 24.734], [6.872, 1.338, 19.127], [7.72, 8.362, 22.91], [10.248, 1.366, 22.716], [9.174, 6.565, 21.159], [1.67, 1.47, 19.211], [10.248, 8.367, 22.718], [10.422, 3.136, 17.434], [3.413, 9.956, 17.096], [6.257, 8.361, 24.312], [2.669, 6.57, 19.375], [7.404, 3.114, 24.73], [1.0, 8.364, 24.305], [3.867, 6.594, 21.086], [3.589, 10.116, 23.217], [4.96, 10.116, 24.689], [1.182, 6.399, 20.812], [2.145, 10.114, 24.738], [2.417, 10.024, 19.021], [1.528, 1.54, 15.928], [5.286, 1.315, 20.653], [1.087, 10.0, 20.648], [10.207, 6.614, 24.672], [4.96, 6.615, 24.694], [9.68, 6.301, 17.59], [5.158, 8.531, 20.63], [3.703, 8.356, 19.239], [0.007, 8.223, 20.651], [4.185, 6.471, 17.074], [2.609, 3.232, 19.381], [8.837, 3.114, 23.198], [0.076, 1.364, 20.604], [2.472, 1.366, 22.922], [10.248, 4.862, 22.72], [5.719, 8.992, 15.969], [2.475, 8.367, 22.924], [4.998, 4.868, 22.735], [4.258, 0.878, 18.943], [10.204, 10.119, 24.671], [7.719, 1.363, 22.919], [1.528, 6.862, 16.528], [10.313, 8.149, 17.334], [3.059, 2.888, 15.428], [10.07, 8.161, 15.242], [3.242, 7.503, 15.682], [7.471, 7.022, 15.17], [1.823, 4.269, 15.385], [9.236, 8.502, 19.167], [9.117, 10.22, 21.105], [10.241, 4.865, 20.632], [8.337, 9.172, 17.011], [1.627, 4.934, 18.58], [3.421, 3.107, 17.401], [6.111, 9.299, 18.506], [7.436, 3.25, 18.826], [4.62, 4.096, 15.387], [6.529, 5.065, 18.709], [9.172, 6.842, 14.278], [1.271, 8.072, 18.915], [5.148, 0.096, 17.281], [6.381, 6.976, 20.541], [0.757, 10.094, 17.56], [6.377, 3.038, 17.254], [9.14, 3.087, 21.098], [6.944, 7.876, 16.895], [10.409, 1.271, 16.885]]}, "structure_after_r2SCAN": {"cell_angstrom": [10.5, 10.5, 30.0], "elements": "O O O O O Si Si O O O O O O O Si O O Si O O O Si Si Si Si O O Si O O O Si O Si O O O O O O O Si O O O Si O Si O O Si Si O O Si O Si O O Si Si O O O Si O Si O O Si O Si Hf Hf Hf Hf Hf O O O O Hf O O Hf O Hf Hf Hf O O O O Hf O Hf O O O O O O O O O O O O O O O Hf Hf O Hf O Hf O O O Hf O Hf O O O O Hf O Hf O Hf Hf Hf O O O O O O O O O Hf Te O Te O O O O Te O O O O Te O O Te O Te O O O O Te Te", "tags": "111011110011111000011110100010110000011011011000010000010010110001100001212121212122212122111222111222212211211212212212111122111111212212212211111111111111111111111111", "positions_angstrom": [[2.871, 8.799, 12.643], [2.396, 7.61, 10.47], [2.151, 4.57, 10.006], [6.349, 4.383, 5.74], [7.062, 8.942, 9.34], [3.188, 7.279, 11.985], [1.782, 4.568, 11.58], [4.698, 7.252, 11.306], [3.03, 7.819, 6.092], [0.044, 4.913, 8.471], [10.277, 0.316, 9.908], [7.987, 3.595, 12.06], [8.572, 9.845, 11.639], [6.03, 5.091, 11.454], [2.366, 10.159, 11.926], [4.617, 9.996, 6.261], [5.6, 1.878, 5.746], [1.66, 4.864, 8.527], [2.139, 3.711, 7.495], [2.12, 5.99, 12.235], [7.392, 7.453, 11.43], [6.482, 3.556, 11.445], [2.468, 8.808, 9.411], [7.954, 4.515, 6.004], [6.079, 6.587, 10.885], [3.749, 8.804, 8.441], [10.024, 2.492, 7.426], [2.183, 3.877, 5.874], [6.492, 2.911, 9.945], [4.959, 3.397, 7.82], [0.762, 10.23, 12.28], [9.443, 3.211, 11.448], [3.728, 3.622, 5.444], [8.817, 10.15, 6.14], [9.662, 0.844, 5.409], [1.021, 2.878, 5.278], [1.15, 9.013, 8.439], [5.337, 2.69, 12.252], [6.308, 6.482, 9.273], [2.187, 6.271, 7.932], [0.199, 4.185, 11.824], [3.857, 2.269, 11.664], [5.723, 0.973, 8.219], [9.511, 8.341, 9.826], [2.558, 10.154, 10.326], [6.803, 7.678, 8.291], [1.872, 5.429, 5.465], [10.202, 9.527, 8.923], [5.679, 7.827, 7.122], [3.29, 0.923, 12.388], [5.149, 3.364, 6.192], [10.038, 2.383, 5.798], [9.385, 9.998, 7.642], [8.171, 4.303, 7.62], [5.798, 0.552, 6.637], [4.041, 2.139, 10.047], [9.48, 3.697, 8.368], [8.848, 3.365, 5.258], [9.716, 1.742, 12.051], [4.233, 8.568, 6.927], [8.1, 8.66, 10.594], [9.258, 3.144, 9.851], [7.244, 10.468, 6.257], [8.555, 5.945, 5.488], [9.135, 7.288, 6.207], [2.777, 3.398, 12.137], [5.291, 2.338, 9.005], [8.223, 7.359, 7.566], [0.26, 7.228, 6.385], [1.817, 6.752, 6.42], [8.934, 8.699, 5.406], [9.945, 0.263, 11.488], [1.795, 1.831, 23.882], [6.246, 5.693, 20.159], [4.389, 3.581, 22.797], [8.766, 10.599, 18.974], [9.638, 7.081, 22.774], [7.089, 3.752, 20.037], [3.273, 5.33, 22.502], [3.914, 6.792, 13.627], [8.518, 5.332, 22.489], [5.754, 4.994, 16.774], [5.76, 3.585, 24.27], [8.202, 10.575, 24.307], [7.054, 1.829, 23.893], [10.579, 5.787, 14.656], [4.39, 7.083, 22.794], [1.233, 5.428, 16.368], [9.636, 10.581, 22.773], [2.946, 3.578, 24.318], [10.273, 1.522, 18.461], [1.886, 3.837, 20.354], [4.805, 5.432, 18.697], [7.055, 5.331, 23.89], [11.004, 3.58, 24.249], [1.799, 5.328, 23.884], [4.646, 10.658, 20.685], [7.255, 10.534, 20.421], [4.596, 3.357, 20.524], [5.799, 1.837, 22.312], [5.8, 8.831, 22.31], [8.203, 7.081, 24.305], [2.945, 7.081, 24.311], [7.653, 1.817, 18.689], [8.519, 8.83, 22.486], [11.046, 1.834, 22.292], [9.946, 7.03, 20.735], [2.467, 1.941, 18.794], [11.047, 8.835, 22.294], [11.083, 3.617, 16.978], [4.197, 10.318, 16.665], [7.056, 8.828, 23.889], [3.377, 7.033, 18.999], [8.203, 3.582, 24.307], [1.798, 8.832, 23.882], [4.621, 7.037, 20.67], [4.388, 10.584, 22.793], [5.759, 10.584, 24.265], [1.93, 6.855, 20.418], [2.944, 10.581, 24.314], [3.197, 10.478, 18.597], [2.294, 2.017, 15.671], [6.077, 1.775, 20.21], [1.87, 10.477, 20.226], [11.005, 7.082, 24.248], [5.759, 7.082, 24.27], [10.506, 6.796, 17.181], [5.935, 8.977, 20.202], [4.477, 8.77, 18.806], [0.749, 8.708, 20.232], [5.178, 6.912, 16.223], [3.391, 3.702, 18.942], [9.636, 3.582, 22.774], [0.872, 1.834, 20.184], [3.271, 1.833, 22.499], [11.047, 5.329, 22.296], [6.556, 9.513, 15.476], [3.274, 8.834, 22.501], [5.797, 5.336, 22.311], [5.053, 1.271, 18.507], [11.003, 10.587, 24.247], [8.518, 1.83, 22.496], [2.461, 7.334, 16.217], [11.105, 8.64, 16.928], [3.819, 3.295, 15.024], [10.997, 8.592, 14.852], [3.971, 7.892, 15.096], [8.373, 7.641, 14.603], [2.632, 4.707, 15.077], [9.98, 8.969, 18.746], [9.897, 10.697, 20.664], [11.01, 5.32, 20.222], [9.16, 9.649, 16.554], [2.371, 5.379, 18.174], [4.24, 3.537, 16.989], [6.907, 9.749, 18.026], [8.212, 3.739, 18.378], [5.392, 4.441, 14.913], [7.278, 5.536, 18.261], [10.102, 7.357, 13.796], [2.025, 8.55, 18.538], [5.912, 0.51, 16.826], [7.141, 7.411, 20.156], [1.519, 10.564, 17.177], [7.177, 3.51, 16.801], [9.931, 3.55, 20.679], [7.77, 8.361, 16.346], [11.135, 1.73, 16.489]]}, "run_times": ["melt and quench of 2 cells with the learned potential PET-MAD, 64 runs (168 atoms): 2,813 to 6,024 s each on 4 vCPUs (AMD EPYC, Intel Xeon).", "r²SCAN relaxation, 128 runs (168 atoms): 122 to 810 s each on 16 vCPUs (AMD EPYC, Intel Xeon).", "HSE06 single point, 4 runs (168 atoms): 427 to 714 s each on 16 vCPUs (AMD EPYC, Intel Xeon)."]}